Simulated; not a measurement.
{"compound": "Y(hfac)3(C4H6N2)2", "formula": "C23H15F18N4O6Y", "g_per_mol": 874.3, "ligands_with_charges_guessed_from_their_bond_lengths": {"hfac": "FC(F)(F)C(=O)C=C([O-])C(F)(F)F, bound by 2 O in the start", "C4H6N2": "Cn1ccnc1, bound by 1 N in the start"}, "crystal": "This packing is hypothetical. The start is the measured structure of Dy(hfac)3(C4H6N2)2 (at 113 K, Yao et al., 2017, doi:10.1039/C6RA25038F; COD 7227425), with its Dy replaced by Y. A real crystal of the compound, if there is one, may pack or join in another way, which would probably make it less volatile. Some of its sites were disordered, and only one of each was kept. As it's used here, it's in C2/c and is made of molecules, with 2 C23H15F18N4O6Y in a primitive cell.", "method": "Plane-wave PAW DFT in VASP 6.6.1, at 520 eV, without spin–orbit coupling. rev-vdW-DF2 relaxed the crystal, with its cell and in its starting symmetry unless a mode at Γ proved clearly unstable, and the free molecule. r²SCAN-D4, r²SCAN+rVV10 and, in all but the dearest crystals, PBE0-D4 are single points on those structures. The compound is taken to stay this crystal and to evaporate whole: melting, other crystal forms, the loss of a ligand and decomposition weren't calculated, so a value doesn't show that it can be sublimed. Each molecule is in a cube that keeps it over 9 Å from its images, with a dipole correction. The crystal's k-mesh is 2×2×1 for its energies, in a primitive cell of 10.6×10.6×17.6 Å, and repeats over at least 10.5 Å for its relaxation. PBE0's exact exchange is cut off at 7 Å in both phases. No larger or smaller molecule was tried in the vapour. Every method shares rev-vdW-DF2's harmonic vibrations. The crystal has no thermal expansion or disorder, which overstates the entropy of sublimation and the pressure. The gas is ideal, with one conformer and any mirror image. Above its melting point the real pressure is the liquid's, which is lower. The vibrations come from finite differences, of 0.007 Å in the gas and 0.007 Å in the crystal, in a cell of 134 atoms at one k-point, with Phonopy and no dipole–dipole correction. Imaginary modes count as real, and none as under 8 cm⁻¹. By our own approximation, each group that can turn has a weak further spring, so that its entropy tends to a free rotor's and doesn't grow without limit.", "known_errors": ["In a check against measurements, rev-vdW-DF2 met our marks for enthalpies and temperatures, but missed our mark for changes between like compounds. They're mostly halides, carbonyls, cyclopentadienyls and β-diketonates, with no amide or alkoxide. Some vibrations, single points and gases' shapes were redone after its first scores.", "On 69 measured crystals the enthalpy's mean error was 13% in rev-vdW-DF2, 13% in r²SCAN-D4, 19% in r²SCAN+rVV10 and 11% in PBE0-D4, with biases of +8%, +3%, +17% and +3%. Part of that is the measurements', as two of one compound differ by 13% on average, in the 39 that have several. In rev-vdW-DF2 the change between 92 like pairs was off by 14 kJ/mol (81% of its mean size), with the right sign in 40 of the 53 changes of 10 kJ/mol or more.", "On 29, the kelvins at which a measured pressure is reached were off by 8%, 12%, 8% and 12%, in that order of methods, and the pressures by a mean 1.0, 1.6, 1.0 and 1.7 powers of ten. For the 16 metal-organics, hypothetical packings included, log10 of the calculated pressure over the measured one averaged +1.2, +1.9, +0.1 and +2.4, and 9 M(acac)3's entropies of sublimation were 12 to 20% too high, which r²SCAN+rVV10's high enthalpies offset.", "Hypothetical packings were off by 24% in 25 enthalpies and 15% in 6 temperatures, in rev-vdW-DF2. The worst temperature, ZrBr4's, was off by -44%.", "A second DFT program, our DFT code, repeated 44 early crystals' static energies on the same structures. It differed by a mean 1.5% in r²SCAN+rVV10, but was always lower in rev-vdW-DF2: by 4 to 7% for compounds with carbon, and by up to 18% for halides.", "In small crystals, 680 eV (six tested) or finer grids (five) moved the static energies by 0.6% at most. Another 3 Å on the least vacuum and the mesh's least repeat (eleven) moved them by up to 0.3%, or 2% in SbI3. A larger cell for the vibrations moved six crystals' entropies by up to 1.6%, and their lowest optical modes by up to 7%, but in 39 whose first cell had forces of over 0.04 eV/Å it moved the entropy by up to 6%, and in 17 of those a low mode by 10 to 58%. ", "For a random 30 early molecules of over 35 atoms, a longer search of the gas's shapes, from another seed, gained at most 0.6 kJ/mol (0.3% of the static energy). "], "spin": {"net_unpaired_electrons": "0", "about": "No other spin of the crystal's own molecule was calculated."}, "sublimation": [{"change": "Y(hfac)3(C4H6N2)2, crystal → Y(hfac)3(C4H6N2)2, gas", "static_energy_kJ_per_mol": {"rev-vdW-DF2": 165.5, "r²SCAN-D4": 161.8, "r²SCAN+rVV10": 194.2, "PBE0-D4": 146.2, "range": "48.0 kJ/mol, 29% of their mean size"}, "enthalpy_at_298_K_kJ_per_mol": {"rev-vdW-DF2": 158.2, "r²SCAN-D4": 154.5, "r²SCAN+rVV10": 187.0, "PBE0-D4": 139.0, "range": "48.0 kJ/mol, 30% of their mean size"}, "entropy_at_298_K_and_1_bar_J_per_mol_K": 347, "zero_point_change_kJ_per_mol": -6.8}], "vapour_pressure_over_the_crystal": {"°C": [25, 75, 125, 175], "log10_Pa": {"r²SCAN-D4": [-3.9, -0.1, 2.8, 5.0], "r²SCAN+rVV10": [-9.6, -4.9, -1.5, 1.2], "PBE0-D4": [-1.2, 4.8, 6.8]}, "K_at_which_it_is_133_Pa_(1_Torr)": {"rev-vdW-DF2": 394, "r²SCAN-D4": 385, "r²SCAN+rVV10": 468, "PBE0-D4": 346, "range": "122 K, 31% of their mean size"}}, "parts_of_the_first_static_energy_kJ_per_mol": {"parting_the_rigid_molecules_in_rev-vdW-DF2": 180.9, "their_relaxing_in_the_gas_in_rev-vdW-DF2": -15.4, "the_D4_term_of_r²SCAN-D4": 93.0, "the_D4_term_of_PBE0-D4": 150.0}, "in_rev-vdW-DF2": {"mean_bonds_Å": {"relaxed_crystal": {"Y–O": 2.353, "Y–N": 2.456}, "gas": {"Y–O": 2.34, "Y–N": 2.482}}, "crystal": {"density_g_per_cm3": 1.791, "short_contacts_between_molecules_Å": {"F···H": 2.34, "C···C": 3.37, "F···C": 3.12, "Y···C": 4.37}, "lowest_optical_modes_at_Γ_cm-1": "14 15 21 21 22 23 27 27 29 29 30 32", "space_group": "C2/c", "hall_symbol": "-C 2yc", "cell_Å_and_degrees": [18.431, 10.628, 17.797, 90.0, 111.529, 90.0], "fractional_sites": "Y 0.5000 0.9455 0.7500; F 0.6310 0.3601 0.7961; F 0.6690 0.3059 0.9239; F 0.2526 0.8045 0.8619; F 0.3323 0.3845 0.8583; F 0.2505 0.2312 0.8017; F 0.2729 0.2838 0.9277; F 0.5798 0.5831 0.9525; F 0.4547 0.6134 0.9260; F 0.4937 0.4477 0.8773; O 0.5811 0.1204 0.8061; O 0.6287 0.8729 0.8028; O 0.5025 0.7694 0.8314; N 0.0989 0.5344 0.5525; N 0.5407 0.0213 0.6412; C 0.2128 0.5528 0.8376; C 0.5000 0.5882 0.7500; C 0.0686 0.6519 0.5562; C 0.5332 0.1431 0.6116; C 0.0809 0.4585 0.6044; C 0.6534 0.1409 0.8282; C 0.1952 0.4242 0.8268; C 0.5023 0.6521 0.8196; C 0.1770 0.7788 0.8520; C 0.2638 0.3307 0.8530; C 0.5072 0.5721 0.8937; C 0.1454 0.5015 0.5046; H 0.2732 0.5835 0.8578; H 0.5000 0.4860 0.7500; H 0.0750 0.7293 0.5196; H 0.5029 0.2148 0.6321; H 0.0964 0.3595 0.6126; H 0.2067 0.5285 0.5364; H 0.6414 0.8998 0.4933; H 0.6220 0.0519 0.4468"}, "gas": {"Y(hfac)3(C4H6N2)2": {"search": "The learned potential OrbMol-v2 relaxed 24 shaken starts, with any groups turned, and no other isomer tried. DFT relaxed the shape that it has in the crystal's start, and the potential's lowest. The second ended lower, by 0.6 kJ/mol.", "ligand_atoms_at_bonding_distance": "Y has 2 N and 6 O", "dipole_D": 3.07, "symmetry_within_0.3_Å": {"symmetry_number": 2, "is_chiral": true}, "lowest_modes_cm-1": "8 11 12 15 16 18 19 20 22 23 25 26", "structure_Å": "Y -0.006 -0.080 0.091; F -1.247 -4.213 2.396; F -3.265 -3.356 2.226; F -2.693 -5.081 0.989; F -2.198 -3.985 -3.539; F -0.244 -3.031 -3.862; F -2.096 -1.878 -4.146; F 0.631 -1.094 4.835; F 2.085 0.448 5.414; F 2.735 -1.285 4.229; F 0.361 4.560 1.616; F 2.396 4.342 0.811; F 2.080 4.441 2.981; F -2.011 4.194 -1.405; F -1.589 4.076 -3.559; F -3.113 2.773 -2.669; F 3.665 1.527 -2.985; F 2.694 -0.133 -4.049; F 2.393 1.934 -4.729; O -1.291 -1.833 0.944; O -0.958 -1.199 -1.752; O 1.020 -0.436 2.160; O 1.040 1.942 0.702; O -1.133 1.567 -1.112; O 1.403 0.437 -1.687; N 2.513 -3.714 -1.225; N -2.686 2.518 2.799; N 1.464 -2.060 -0.194; N -1.608 0.936 1.691; C -1.799 -3.272 -0.899; C 1.569 1.726 3.026; C 0.295 2.149 -2.946; C 2.323 -4.118 0.084; C -2.696 1.393 3.603; C 1.673 -3.085 0.710; C -2.026 0.421 2.903; C 1.983 -2.472 -1.348; C -2.025 2.199 1.661; C -1.730 -2.912 0.454; C -1.415 -2.367 -1.900; C 1.404 0.335 3.085; C 1.382 2.418 1.820; C -0.840 2.252 -2.131; C 1.317 1.235 -2.662; C -2.242 -3.908 1.515; C -1.509 -2.822 -3.372; C 1.720 -0.394 4.408; C 1.574 3.950 1.815; C -1.891 3.331 -2.463; C 2.522 1.156 -3.621; C 3.146 -4.481 -2.286; C -3.262 3.816 3.116; H -2.199 -4.243 -1.176; H 1.893 2.265 3.912; H 0.385 2.794 -3.816; H 2.664 -5.084 0.441; H -3.173 1.389 4.577; H 1.345 -3.003 1.741; H -1.819 -0.607 3.182; H 1.994 -1.907 -2.274; H -1.866 2.898 0.846; H 2.585 -5.408 -2.473; H 3.152 -3.878 -3.201; H 4.180 -4.731 -2.012; H -3.070 4.500 2.281; H -2.801 4.225 4.025; H -4.347 3.727 3.266"}}}, "doubts": ["Some of these results are doubtful; see the notes after them."], "notes_on_the_results": {"doubts": ["Free Y(hfac)3(C4H6N2)2 has 3 modes under 15 cm⁻¹ in size. Unless it's only a group's turning, such a mode swings too far in the harmonic model, and each may overstate the pressure two to four times."]}, "run_times": ["r²SCAN single point on a molecule, to choose its spin, in VASP (67 atoms): 114 s on 32 vCPUs (AMD EPYC).", "rev-vdW-DF2 relaxation of a crystal and its cell in VASP (134 atoms): 3,048 s on 16 vCPUs (AMD EPYC).", "rev-vdW-DF2 force constants of a crystal by finite differences in VASP, 3 runs (134 atoms): 5,103 to 8,516 s each on 16 vCPUs (AMD EPYC).", "phonons and free energies from the force constants, in Phonopy (134 atoms): 4 s on 4 vCPUs (AMD EPYC).", "single points on a crystal, up to r²SCAN+rVV10, in VASP (134 atoms): 2,014 s on 16 vCPUs (AMD EPYC).", "single points on a crystal, up to PBE0, in VASP (134 atoms): 6,622 s on 32 vCPUs (AMD EPYC).", "rev-vdW-DF2 single point on a molecule in its crystal's shape, in VASP (67 atoms): 231 s on 32 vCPUs (AMD EPYC).", "a search of a molecule's shapes, with the learned potential OrbMol-v2 (67 atoms): 204 s on 8 vCPUs (AMD EPYC).", "rev-vdW-DF2 relaxation of a molecule in VASP, 2 runs (67 atoms): 2,617 to 4,821 s each on 32 vCPUs (AMD EPYC).", "rev-vdW-DF2 force constants of a molecule by finite differences in VASP, 15 runs (67 atoms): 1,685 to 4,110 s each on 32 vCPUs (AMD EPYC, Intel Xeon).", "single points on a molecule, up to r²SCAN+rVV10, in VASP (67 atoms): 809 s on 32 vCPUs (AMD EPYC).", "single points on a molecule, up to PBE0, in VASP (67 atoms): 2,979 s on 32 vCPUs (AMD EPYC)."]}